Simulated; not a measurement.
{"formula": "Ag2InAlTe4", "space_group": "I-4", "property": "lattice thermal conductivity", "of": {"temperature_K": 600}, "method": {"name": "the phonons' Boltzmann equation with three-phonon, four-phonon and isotope scattering, and wave-like tunnelling between branches, on forces from r²SCAN+rVV10", "program": "The DFT code, phono3py 4.13 and FourPhonon 1.3, with our own scripts for the force constants", "known_error": "In our tests near 300 K, some in PBEsol, crystals that were too anharmonic for this method or had imaginary modes came out at 0.3 to 4 times the measured value."}, "notes": ["In and Al are ordered here on sites with like surroundings, over which a real sample may mix them at random. The conductivity is the ordered model's. Scattering by disorder is left out, so the disordered alloy's may be several times lower, above all where it mixes unlike masses.", "An element's sites are numbered in the order in which the structure lists them.", "Wavevectors q are in the reciprocal axes of the conventional cell.", "The values leave out spin–orbit coupling.", "The remaining notes are on the crystal's structure and ground state.", "r²SCAN+rVV10 puts Cu's and Ag's filled d levels too high, so such a compound's gap is typically 0.6 to 1.1 eV too narrow, and can close.", "With spin–orbit coupling a gap in r²SCAN+rVV10 is usually too narrow, so it needn't be nearer the real one than the gap without."], "caution": "Some of these results are doubtful; see the notes after them.", "values": {"conductivity_W_per_m_K": null}, "structure": {"cell": {"a": 6.407, "c": 12.401}, "sites": [["Ag", "2a", 0, 0, 0], ["Ag", "2c", 0, 0.5, 0.25], ["In", "2b", 0, 0, 0.5], ["Al", "2d", 0, 0.5, 0.75], ["Te", "8g", 0.2374, 0.2584, 0.8693]], "relaxed_in": "r²SCAN+rVV10", "starting_structure": "a calculated one, made by putting other elements into a structure from the Materials Project or the Crystallography Open Database and relaxing it with the learned potential PET-OMat"}, "ground_state": {"method": "r²SCAN+rVV10", "program": "dft", "energy_above_hull_meV_per_atom": 0, "magnetic_order": "none"}, "notes_on_the_results": {"notes": ["The conductivity isn't settled, since in displacements as large as thermal motion's at 600 K the cubic forces are 31.8% of the harmonic ones, and we trust force constants of the lattice at rest only up to 30%. The fitted force constants give no imaginary phonon.", "Its phonons' widths are on average 9.4% of their frequencies, where we trust this perturbation theory only up to 8%. Without four-phonon scattering, whose calculated rates are unsure once they are so high, the mean width would be 5.7%. The solution itself came to 0.63 W/(m K), as a mean over directions. That and the figures below may be far off, and count as no values. In our tests, crystals that were too anharmonic mostly came out at 0.4 to 0.9 times their measured conductivities, but CuI at 4 times. The force constants were fitted to the forces in 178 randomly displaced supercells, with Born charges found by perturbation theory with r²SCAN.", "By direction, the solution came to 0.63 W/(m K) in the plane of a and b, and 0.62 along c.", "The heat capacity is 1.29 MJ/(m³ K). In displacements as large as classical thermal motion's, the cubic forces are 32% of the harmonic ones. The strongest bonds set that figure, which says little of a loosely held atom. Over all the modes, most of which carry little heat, the phonons' widths are on average 9.4% of their frequencies, and would be 5.7% without four-phonon scattering. Four-phonon collisions make 43% of the scattering of those that carry the heat.", "Half of the heat is carried by phonons below 17 cm⁻¹, and nine tenths below 64, in a spectrum that reaches 315 and whose widest gap runs from 178 to 291. Half is carried by free paths of over 29 nm, in modes that hold 0.37% of the heat capacity. Half is carried by phonons that are faster than 1.6 km/s, and half by those that live longer than 18 ps. These medians follow whichever modes still carry the heat, so more scattering can raise them.", "By frequency, in steps of 10 cm⁻¹ from zero, the shares of the heat are 22, 35, 14, 9, 5, 4, 2 and 4%, with 5% above 80. By branch, counted from the lowest at each wavevector, the first 6 carry 34, 27, 12, 2, 7 and 4%, and the other 18 together 14%.", "These are the 8 modes with the largest shares of the heat on this mesh of 1,210 wavevectors, each with its number of equivalent wavevectors, its frequency, speed and lifetime, and their joint share: branch 1 at q = (1/11, 0, 0), ×4, 8 cm⁻¹, 1.8 km/s, 110 ps, 6.6%; branch 3 at q = (0, 0, 1/5), ×2, 17 cm⁻¹, 3.1 km/s, 54 ps, 5.7%; branch 2 at q = (1/11, 0, 0), ×4, 9 cm⁻¹, 1.7 km/s, 85 ps, 4.7%; branch 1 at q = (1/11, 0, 1/5), ×8, 9 cm⁻¹, 1.2 km/s, 80 ps, 4.2%; branch 2 at q = (1/11, 0, 1/5), ×8, 14 cm⁻¹, 1.8 km/s, 36 ps, 4.0%; branch 2 at q = (1/11, 1/11, 1/5), ×8, 13 cm⁻¹, 1.4 km/s, 44 ps, 2.7%; branch 1 at q = (1/11, 1/11, 1/5), ×8, 12 cm⁻¹, 1.3 km/s, 47 ps, 2.4%; branch 2 at q = (1/11, 1/11, 0), ×4, 13 cm⁻¹, 1.9 km/s, 43 ps, 2.4%. The modes nearest Γ also stand for the longer waves that the mesh misses, so their shares, and those of the lowest frequencies, depend on the mesh. The four-phonon rates are sampled at random, so the lifetime and share of a mode that is scattered mostly that way can be far off.", "It would be 83% higher without four-phonon scattering, the same with one isotope of each element, and the same by relaxation times, which treat every collision as resisting the flow. Tunnelling between modes gives 19% of it, or 0.12 W/(m K), which is left out of the shares of the heat above. Our own correction for the longest sound waves, which phono3py's mesh samples poorly, gives 14% of the conductivity. In grains of 100 nm, whose walls scatter every phonon, it is 0.47 W/(m K), or 75% as much. Of the heat in those grains, tunnelling aside, half is carried below 23 cm⁻¹ and nine tenths below 73, and the lowest three branches carry 62%. With the bulk crystal's tunnelling, the conductivity within such a grain is 0.49 W/(m K) along a, 0.49 along b and 0.44 along c. Tunnelling isn't calculated again for the mean values without four-phonon scattering, with one isotope of each element and in grains, but is held at 0.12 W/(m K).", "By the fitted force constants, the lowest optical mode at Γ is 27 cm⁻¹, moving the atoms mostly perpendicular to c, with 53% of its kinetic energy on Ag (29% on Ag2 and 23% on Ag1) and 41% on Te; and the lowest mode of the waves that double the cell, at the zone-boundary point q = (0, 0, 1), is 25 cm⁻¹, moving the atoms mostly perpendicular to c, with 57% of its kinetic energy on Ag (32% on Ag2 and 26% on Ag1) and 42% on Te. Under 40 cm⁻¹ the fit can be off by tens of cm⁻¹, and can hide a weak instability.", "At 600 K its phonons are strongly damped. Heat then also shifts their frequencies, which is left out, and can change the value by a third or more.", "A separate calculation of its harmonic spectrum, by frozen waves, found no imaginary mode at its own wavevectors."]}, "run_times": {"this_property": ["Drawing of randomly displaced supercells: 1 s on 4 vCPUs (Intel Xeon).", "r²SCAN+rVV10 single point, 162 runs: from 8 s (24 atoms, 12 k-points) to 50 s (40 atoms, 12 k-points) on 16 vCPUs, summing to 36 min.", "r²SCAN+rVV10 single point, 20 runs (24 atoms, 9 k-points): 16 to 30 s each on 4 vCPUs (AMD EPYC), summing to 8.1 min.", "r²SCAN DFPT permittivity and Born charges with their ground state (8 atoms, 5×5×5 k-mesh, 7×7×7 k-mesh for the density and further k-points of its own for the field's response): 92 s on 16 vCPUs (AMD EPYC).", "phono3py and FourPhonon, phonon Boltzmann transport with three-phonon scattering and randomly sampled four-phonon processes, after a fit of force constants to given forces (8 atoms, 1,210 three-phonon q-points): 2.2 min on 16 vCPUs (AMD EPYC).", "Together these used 11 vCPU-hours."]}}